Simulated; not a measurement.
{"formula": "Fe2CrSi", "space_group": "Fm-3m", "property": "magnetic ground state among collinear orders", "method": {"name": "r²SCAN", "program": "dft", "known_error": "On insulators without a U in our tests, it told rightly whether a magnet has a net moment or is an antiferromagnet in 124 of 135, missed measured ordered moments by 0.4 μB on average, and gave an order to 9 of 22 that really have none. Its competing phases and elements may have used any of our builds. Put on one zero, their energies agreed within 0.13 meV per atom in nine of ten, but about one magnetic run in fifty ended in another state."}, "notes": ["The moments are spins alone, and a site's is that within a sphere whose radius is about 0.4 of its atom's shortest bond.", "r²SCAN puts the magnetic metals Cr, Fe and Co too low in energy beside many of their compounds, so one that has been made can seem unstable, most of all where that element is among its competing phases.", "In an intermetallic compound, boride, carbide or silicide of a transition metal, the gap in r²SCAN can be too wide as well as too narrow."], "caution": "Some of these results are doubtful; see the notes after them.", "values": {"magnetic_order": "antiferromagnetic", "kind_of_order_is_decided_in_this_method": true, "net_moment_μB_per_formula_unit": 0.0, "site_moments_μB": {"Fe": [0.72, -0.72, 0.66, -0.66], "Cr": [1.98, -1.98]}, "list_of_orders": [{"order": "spins opposed in 2/3 of the Cr–Cr pairs at 3.93 Å (no moment on Fe)", "energy_meV_per_magnetic_atom": -17.6}, {"order": "spins opposed in half of the Cr–Cr pairs at 3.93 Å (0.1 μB on Fe)", "energy_meV_per_magnetic_atom": -16.3}, {"order": "spins opposed in half of the Cr–Fe pairs at 2.41 Å, all of the Fe–Fe pairs at 2.78 Å and none of the Cr–Cr pairs at 3.93 Å", "energy_meV_per_magnetic_atom": -6.0}, {"order": "parallel spins (no moment on Fe)", "energy_meV_per_magnetic_atom": 0}]}, "measured": ["Measured: saturation moment per atom 0.5125 μB (polycrystal, 5 K, saturation magnetisation).", "Measured: saturation moment per atom 0.525 μB (polycrystal, 5 K, SQUID magnetometry)."], "structure": {"cell": {"a": 5.573}, "sites": [["Fe", "8c", 0.25, 0.25, 0.25], ["Cr", "4a", 0, 0, 0], ["Si", "4b", 0.5, 0.5, 0.5]], "relaxed_in": "r²SCAN", "starting_structure": "a calculated one from the Materials Cloud three-dimensional crystals database, as copied in the data set Massive Atomic Diversity"}, "ground_state": {"method": "r²SCAN", "program": "dft", "energy_above_hull_meV_per_atom": 121}, "notes_on_the_results": {"notes": ["By their coarse meshes of k-points, the list's energies can be several meV off.", "Spins are opposed in half of the Cr–Fe pairs at 2.41 Å and in all of the Fe–Fe pairs at 2.79 Å.", "This is the lowest state found from 14 collinear starts and from another calculation's result. The list's distances and energies, per Fe or Cr atom, are from rougher runs with fewer k-points, on the structure relaxed from parallel spins. The order that ends lowest has half of Cr–Fe at 2.41 Å, all of Fe–Fe at 2.78 Å and half of Cr–Cr at 3.93 Å opposed. With the two compared states relaxed and with the full k-points, this state lies 21 meV per Fe or Cr atom below parallel spins. The order that is lowest in the list ends 3.0 meV per Fe or Cr atom above this one. The list leaves out further states.", "In its magnetic order, a distortion shifts atoms by up to 0.02 Å, which is averaged out in the structure that is given.", "The search for the ground state also went on from the structure and moments of another calculation of this crystal, which had ended lower than its usual starts, and whose times aren't counted here. That calculation began from its own structure, in space group Fm-3m, which may have been a measured one."]}}